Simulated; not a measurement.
{"formula": "Sb(SH)S", "space_group": "Pnma", "property": "relaxed structure and formation energy", "method": {"name": "r²SCAN+rVV10", "program": "dft", "known_error": "On molecular and organic crystals with hydrogen in our tests, none with a Hubbard U, it put 14 formation energies 0.1 eV per atom below their measured enthalpies, and made volumes 5% too small, on average. Its competing phases and elements may have used any of our builds. Put on one zero, their energies agreed within 0.13 meV per atom in nine of ten, but about one magnetic run in fifty ended in another state."}, "notes": ["The values with spin–orbit coupling rest on a further run, with no atom moved. All the others leave it out.", "The hull is built from a list of measured and predicted phases of these elements, in the same method. Most of those were relaxed by a learned potential and then loosely by DFT, which in a few left the potential's cell as it was.", "The formation energy leaves out zero-point energy, which matters with so much hydrogen.", "A label such as S1 counts that element's sites, in the structure's order.", "The formation energy is relative to rhombohedral Sb, H₂ molecules and orthorhombic S₈.", "The gap in r²SCAN+rVV10 is typically 20 to 30% too narrow, by our tests."], "caution": "Some of these results are doubtful; see the notes after them.", "structure": {"cell": {"a": 8.409, "b": 3.913, "c": 9.829}, "sites": [["Sb", "4c", 0.1028, 0.25, 0.1463], ["H", "4c", 0.4063, 0.25, 0.8984], ["S", "4c", 0.0278, 0.25, 0.6917], ["S", "4c", 0.3361, 0.25, 0.4558]], "relaxed_in": "r²SCAN+rVV10", "before_relaxation": {"source": "a calculated one from the Alexandria database", "space_group": "Pnma", "cell": {"a": 7.949, "b": 3.965, "c": 11.403}, "sites": [["Sb", "4c", 0.098, 0.25, 0.1287], ["H", "4c", 0.4252, 0.25, 0.8482], ["S", "4c", 0.05, 0.25, 0.733], ["S", "4c", 0.3195, 0.25, 0.4696]]}}, "values": {"formation_energy_eV_per_atom": -0.279, "energy_above_hull_meV_per_atom": 0, "cohesive_energy_eV_per_atom": 3.1, "band_gap_eV": 1.98, "gap_is_direct": false, "least_direct_gap_eV": 2.26, "density_g_per_cm3": 3.84, "volume_Å3_per_atom": 20.21, "magnetic_order": "none", "formation_energy_with_spin_orbit_eV_per_atom": -0.272, "band_gap_with_spin_orbit_eV": 1.93, "least_direct_gap_with_spin_orbit_eV": 2.22, "dimensions_of_bonding": 1, "is_polar": false, "nearest_neighbours_Å": {"H–S": 1.35, "Sb–S": 2.46}, "neighbours": {"Sb": "5 S (1 at 2.46, 2 at 2.75 and 2 at 2.76 Å)", "H": "1 S at 1.35 Å, facing 2 S at 2.88 Å (S–H···S 132°)", "S1": "1 H at 1.35 Å and 2 Sb at 2.75 Å (Sb–S–Sb 91°)", "S2": "3 Sb (1 at 2.46 and 2 at 2.76 Å)"}, "shortest_distances_of_other_pairs_Å": {"Sb–Sb": 3.88}, "lowest_mixture_of_other_formulas": [{"formula": "Sb2S3", "space_group": "Pnma", "share_of_atoms": 0.625, "formation_energy_eV_per_atom": -0.319, "structure_is_from": "the Materials Project"}, {"formula": "H2S", "space_group": "Pbcm", "share_of_atoms": 0.375, "formation_energy_eV_per_atom": -0.175, "structure_is_from": "the Materials Project"}], "energy_above_that_mixture_meV_per_atom": -13}, "notes_on_the_results": {"notes": ["DFT reaches this structure both by itself and after a learned potential has taken the relaxation's first steps. No distortion of lower symmetry was looked for, except any that an order of spins or orbitals brings, so the crystal may be unstable against one.", "The crystal's relaxation moved far from the starting structure.", "Through its 5 S, Sb shares edges with 4 Sb.", "The strongest bonds, judged by their lengths, form chains, and the shortest contact between those is H–S at 2.88 Å. Between atoms other than H it is S–S at 3.48 Å.", "No moments survive from a start with parallel spins.", "The band gap is indirect, from a point near k = (0, 0.24, 0) to a point near k = (0.24, 0, 0.4). The least direct gap lies at a point near k = (0.35, 0.21, 0). Here k is in the reciprocal axes of the conventional cell."]}, "run_times": {"relaxation_and_ground_state": ["The learned potential PET-MAD, first guess at the structure, which DFT may not use (16 atoms): 19 s on 4 vCPUs (Intel Xeon).", "r²SCAN+rVV10 single point, 3 runs (16 atoms): from 8 s (36 k-points, spin-polarised) to 19 s (24 k-points, spin-polarised) on 4 vCPUs, summing to 40 s.", "r²SCAN+rVV10 relaxation, 4 runs (16 atoms): from 10 s (20 k-points, 9 steps) to 75 s (36 k-points, 14 steps) on 4 vCPUs, summing to 2.0 min.", "r²SCAN+rVV10 relaxation (16 atoms, 126 k-points, 2 steps): 5 s on 16 vCPUs (AMD EPYC).", "r²SCAN+rVV10 single point with band energies, 5 runs (16 atoms, 36 k-points): from 6 s to 10 s (both of those: bands at 15 k-points) on 4 vCPUs, summing to 41 s.", "r²SCAN+rVV10+SOC single point with band energies (16 atoms, 20 k-points, bands at 16 k-points): 17 s on 4 vCPUs (AMD EPYC 9R45).", "Together these used 17 vCPU-minutes."]}}